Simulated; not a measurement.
{"formula": "Y2Si2O7", "space_group": "P2_1/c", "property": "point defect", "of": {"defect": "interstitial O"}, "method": {"name": "r²SCAN supercell at one k-point, searched from several starting structures in PBEsol, relaxed in VASP, given its energies by single points in our DFT code, corrected for its size, and set against HSE06's band edges", "program": "VASP 6.6.1 for the supercells' structures, with our DFT code for their energies, our DFT code for the band edges and the permittivity, and pydefect 0.10.1 for the correction", "known_error": "This sort of defect wasn't checked systematically, but donors' levels deeper than 0.1 eV were 0.4 eV from measured ones on average, and anion vacancies' 0.6 eV; formation energies were 0.5 eV off for Schottky and Frenkel pairs, nearly all in halides, and a like calculation of neutral oxygen vacancies was 0.8 eV off. All those tests but the oxygen vacancies' had VASP's energies for the supercells, and not our DFT code's. The cells weren't relaxed again in our DFT code, which would usually change the energies only slightly. A capture's relaxation and emission peak are more sensitive to that."}, "notes": ["Charges from +2 to −2 were calculated, in a supercell of 88 atoms whose images lie 10.4 Å apart. There, at one mean-value k-point, away from Γ, VASP relaxed 17 defect structures with PBEsol, and then, with r²SCAN, the best at each charge that the defect held. A relaxation stops, often at its first step in the second functional, once it is predicted to gain under 4 meV more in the first or 8 meV in the second, and that gain is counted. One that runs out of steps may have up to 50 meV left. The size correction (after Kumagai and Oba) uses a static permittivity of 8.5 to 10.3 by axis.", "The remaining notes are on the crystal's structure and ground state.", "The gap in r²SCAN is typically 20 to 30% too narrow, by our tests."], "caution": "Some of these results are doubtful; see the notes after them.", "structure": {"cell": {"a": 4.701, "b": 10.852, "c": 5.595, "beta": 96.09}, "sites": [["Y", "4e", 0.388, 0.1507, 0.5927], ["Si", "4e", 0.1405, 0.6118, 0.3566], ["O", "2a", 0, 0, 0], ["O", "4e", 0.1178, 0.2019, 0.2512], ["O", "4e", 0.2946, 0.5513, 0.135], ["O", "4e", 0.3771, 0.6823, 0.5399]], "relaxed_in": "r²SCAN", "starting_structure": "a calculated one from the Materials Project"}, "values": {"host_band_gap_eV": 6.73, "stable_charges": [2, 1, 0, -2], "transition_levels": [{"charges": "+2/+1", "above_valence_band_eV": 0.89, "below_conduction_band_eV": 5.83}, {"charges": "+1/0", "above_valence_band_eV": 0.98, "below_conduction_band_eV": 5.74}, {"charges": "0/-2", "above_valence_band_eV": 2.87, "below_conduction_band_eV": 3.85}], "formation_energy_with_fermi_level_at_valence_band_top_eV": {"+2": 0.34, "+1": 1.23, "0": 2.21, "-1": 5.24, "-2": 7.96}, "formation_energy_with_fermi_level_in_mid_gap_eV": 1.24, "growth_for_these_energies": {"favours_the_defect": "most", "chemical_potentials_from_elements_at_0_K_eV": {"O": -1.1}, "in_equilibrium_with": ["O₂ gas at 1000 K and 1 bar"]}, "opposite_growth": {"chemical_potentials_from_elements_at_0_K_eV": {"O": -4.65}, "in_equilibrium_with": ["elemental Si", "solid Y₂SiO₅ from the Materials Project"], "adds_to_formation_energy_eV": 3.55}, "unpaired_electrons": {"+2": 2, "+1": 1, "0": 0, "-2": 0}, "capture_of_a_carrier": {"charge_before": 0, "captures": "electron", "zero_phonon_line_eV": 3.71, "relaxation_energy_eV": null, "mean_phonon_energy_meV": null, "huang_rhys_factor": null, "classical_barrier_to_nonradiative_capture_eV": null, "emission_peak_if_radiative_eV": null, "emission_width_at_300_K_eV": null}}, "ground_state": {"method": "r²SCAN", "program": "our DFT code", "energy_above_hull_meV_per_atom": 0, "magnetic_order": "none"}, "notes_on_the_results": {"notes": ["Aligned by the mean electrostatic potential, HSE06's valence-band top lies 0.81 eV below r²SCAN's, and its conduction-band bottom 0.30 eV above r²SCAN's, whose gap is 5.61 eV with the supercell's settings. Unless it is said below, a deep level stays put while those edges move, so its depth changes by that edge's shift.", "The formation energies and levels are from single points in our DFT code with r²SCAN, at the same k-point, on the structures that VASP relaxed: the perfect cell's and the defect's at charges of +2, +1, 0, −1 and −2. The elements' energies are our DFT code's too, as the chemical potentials are. The structures, the spins, the orbitals that decide which states count and the relaxation that follows a capture are VASP's. So are r²SCAN's own gap and band edges above, and the energy by which the perfect crystal traps a carrier, which therefore compares only roughly with the energies here.", "The level (0/−2) takes more than one electron at once (negative U), and there the charge −1 lies 0.14 eV higher.", "At a charge of −2, it has 2 Si at 1.74 to 1.81 Å and 1 Y at 2.29 Å, and one O atom has moved 1.1 Å away from it. At a charge of 0, it has 1 O at 1.51 Å. At a charge of +1, with one unpaired electron and 89% of the atoms' spin on two O, it has 1 O at 1.34 Å, and one Si atom has moved 1.1 Å away from it. At a charge of +2, with two unpaired electrons and 83% of the atoms' spin on two O, it has 1 O at 1.26 Å, and one Si atom has moved 1.3 Å away from it.", "From its element at 0 K, whatever else that would form, it costs 1.10 eV less.", "At a charge of 0 the defect can capture an electron from the conduction-band bottom, which frees 3.71 eV. The energy that the atoms then give to phonons is uncertain, since before they move the captured carrier may lie partly in a band, so it isn't given, and nor is what follows from it. Any error in HSE06's gap passes into these energies. This capture is at the level (0/−1), 3.02 eV above the valence-band top and 3.71 eV below the conduction-band bottom. That isn't among the levels above, since the state at a charge of −1 misses being stable by 0.14 eV where it comes nearest. In that state, with one unpaired electron and 67% of the atoms' spin on one O, it has 2 O at 2.10 to 2.54 Å and 3 Y at 2.32 to 2.49 Å.", "O₂ is taken as no richer than at 1000 K and 1 bar, and all else is at 0 K. With the Fermi level less than 2.74 eV below the conduction-band bottom its energy is below zero, so it would form until it had pushed the Fermi level back.", "By this method, the last hole at a charge of +2 and +1 is bound hardly more deeply, if at all, than one that traps itself in the perfect crystal, which gains 0.80 eV with its self-interaction avoided. So it may belong or pass to the host, and those charges may not be stable. The charge +1 is stable by only 0.04 eV, which is within this method's error, so it may not be stable at all. Each charge's spin was chosen in PBEsol, at a k-point that splits degenerate levels, so a higher one may be the true one. Only its likeliest places were calculated, so a lower one may have been missed. Only the nearest neighbours are listed, so longer bonds may be left out. HSE06 often makes so wide a gap too narrow, by a few tenths of an eV or, in the widest, by over 2 eV, so levels may lie further from one edge or both than is given, and one just inside the true gap may be missed. The edges' error also passes into the formation energies of charged states, and of those with a shallow or localised carrier.", "Another form of this crystal is 1 meV per atom lower, so this one may be unstable to a distortion that this supercell can't hold."]}, "run_times": {"this_property": ["Our DFT code, r²SCAN single point, 7 runs: from 12 s (22 atoms, 40 k-points) to 2.0 min (89 atoms, 1 k-point, spin-polarised, charged cell) on 4 vCPUs (Intel Xeon), summing to 8.3 min.", "Our DFT code, HSE06 single point with band energies (22 atoms, 20 k-points, bands at 3 k-points): 71 s on 16 vCPUs (AMD EPYC).", "Our DFT code, r²SCAN single point with band energies (22 atoms, 72 k-points, bands at 4 k-points): 15 s on 4 vCPUs (AMD EPYC).", "Our DFT code, r²SCAN DFPT Γ-point phonons, permittivity and Born charges with their ground state (22 atoms, 40 k-points, further k-points of its own for the field's response): 2.4 min on 4 vCPUs (Intel Xeon 6975P-C).", "pydefect, finite-size charge corrections, 18 runs: 2 to 4 s each on 4 vCPUs, summing to 59 s.", "Its runs, timed or not, include those on the perfect crystal, and any on an element, but not those behind its hull of competing phases."]}}